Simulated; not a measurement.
{"series": "H that takes the H off one passivated site (at H134, a dangling bond on Si, backed by two O and one Si) in a stack of SiO₂ on Si(001) (model 2), by that H", "what_changes": "that H", "about": "These values are gathered from the members' own records, and the series may have further members that aren't given here. A pair of members is compared in the methods that have both. The methods disagree on it if two put it in opposite orders, each by more than any stated margin, and it's otherwise too close to tell if one is within that margin. Signs are counted likewise. A percentage is null where the mean size is within the margin. Agreement between methods doesn't show that they're right.", "quantities": [{"quantity": "the barrier from the start, in eV", "methods_and_checks": ["Plane-wave PAW DFT, with waves that fade out about a cutoff of 510 eV and end at 561, the one k-point (¼, ¼, ¼) and 0.01 eV of Gaussian smearing. A learned potential proposed each route, and r²SCAN and HSE06 each relaxed its ends and its elastic band, unless a member's note says otherwise. The other hybrids are single points on HSE06's path, and the other functionals on r²SCAN's. Each member has its own lowest route, so the partner atoms can differ, as well as what the series changes. A route has a start and an end. Each is this route's own local minimum, with the reactants or the products side by side, and their lowest form can lie well under it. A site alone was relaxed once from the clean stack's structure, with no search for lower forms. Against 10 measured activation energies of H₂'s reaction with dangling bonds and of the H's loss, with zero-point terms, HSE06 was 0.35 eV off on average (16% of their size). That missed our marks, but beat predicting no change between like cases. The others' mean misses were: HISS 0.36 eV (17%), r²SCAN 0.39 eV (18%). At the Si and Ge of a channel, its barriers counted from H₂ in the gas were on average 0.33 eV too low (21%), and its energies to free an H atom 0.48 eV too high (18%). Some of the measured barriers count from H₂ dissolved in the oxide, which could move that first error by 0.1 eV (6%) either way. Those are all in Si, SiGe, SiC or SiO₂, and no other material's, passivant's or step's energy was checked. For SiO₂ on Si(001) (model 2), the HSE06 barrier for holes from Si into amorphous SiO₂, as a mean over its interfaces, is 0.73 eV (16%) under the median of 4 laboratories' measurements. For SiO₂ on Si(001) (model 2), the HSE06 barrier for electrons from the valence edge of Si into amorphous SiO₂, as a mean over its interfaces, is 0.51 eV (12%) under the median of 2 laboratories' measurements. "], "members": [{"member": "H in a bond of the channel, with the charge +1", "note": "The step is Si–H + H in a bond of the channel → bare Si + H₂, in a cell of charge +1. In HSE06 and r²SCAN the step between the relaxed ends differs from its name, as Si120–O256 also breaks and Si133–O256 also forms.", "HSE06": 1.4, "HISS": 1.6, "r²SCAN": 1.36}, {"member": "H in a bond of the channel, with the charge −1", "note": "The step is Si–H + H in a bond of the channel → bare Si + H₂, in a cell of charge −1. In HSE06 and r²SCAN H259 starts on Si146 alone, and not midway in a bond. In HSE06 and r²SCAN the program warned that an end may lie above its minimum, which would make the barrier from it too low. In HSE06 the path passes a well of at least 0.21 eV, so it is more than one step, and only one of its tops was climbed. In HSE06 the path dips at least 0.19 eV under its end on that side of the top, so the barrier from that dip is higher. The two paths differ in whether Si126–Si133 changes, so some of the functionals' spread may come from that.", "HSE06": 1.21, "HISS": 1.4, "r²SCAN": 1.14}, {"member": "a proton on an anion", "note": "The step is Si–H + H on an anion → bare Si + H₂, in a cell of charge +1. In HSE06 and r²SCAN the step between the relaxed ends differs from its name, as Si120–O256 also breaks and Si133–O256 also forms. In r²SCAN another route's start, with the reactants placed otherwise, lies 0.07 eV under this one's, so the barrier from there is that much higher.", "HSE06": 0.35, "HISS": 0.4, "r²SCAN": 0.26}], "agreement": {"margin": 0.05, "all methods": {"on_each_member's_sign": {"agree": 3, "disagree": 0}, "on_each_pair's_order": {"agree": 3, "disagree": 0}}, "HISS against HSE06": {"on_each_member's_sign": {"agree": 3, "disagree": 0}, "on_each_pair's_order": {"agree": 3, "disagree": 0}, "mean_difference": 0.147, "mean_absolute_difference_as_percent_of_the_mean_size": 14.9, "mean_absolute_difference_in_changes_between_members_as_percent_of_their_mean_size": 14.3}, "r²SCAN against HSE06": {"on_each_member's_sign": {"agree": 3, "disagree": 0}, "on_each_pair's_order": {"agree": 3, "disagree": 0}, "mean_difference": -0.0667, "mean_absolute_difference_as_percent_of_the_mean_size": 6.8, "mean_absolute_difference_in_changes_between_members_as_percent_of_their_mean_size": 4.8}}}]}